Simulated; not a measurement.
{"material": "amorphous Hf₅₄Al₄₆ oxynitride with 44% N", "family": "amorphous high-κ oxides", "design": {"base": "Hf", "second": "Al", "second_percent": 46, "third": null, "third_percent": 0, "fourth": null, "fourth_percent": 0, "nitrogen": 44}, "nominal_atomic_percent": {"Al": 18.77, "Hf": 22.03, "N": 26.05, "O": 33.15}, "method": "The learned potential PET-MAD-S 1.6 cooled 6 melts of about 100 atoms (starting temperature 4000 to 4300 K) at 89 to 95 K/ps, with its pressure corrected to DFT's, to 45% of their starting temperature, and then to 300 K in a few ps. r²SCAN+rVV10 then relaxed each glass's atoms and volume at 0 K. Springs kept the hot anions from pairing. So fast a quench leaves more disorder than a real glass has, and the composition may really crystallise or unmix. VASP then calculated the cells in r²SCAN+rVV10 at one k-point, without spin. A cell counts as relaxed if no force is over 0.15 eV/Å. A learned potential proposes how the ions follow a strain or a field, and directions in which it slides are pinned. That can leave one cell's modulus a fifth too high. The moduli are Voigt's averages, an upper bound. Neighbours are counted within 1.32 times the cation's usual distance to its three nearest anions, and their means are over the cations. The mean bond length averages each kind of bond's median. The formation energy is from the elements' crystals and molecules, whose runs had their own cutoff and k-meshes, with no correction. The electrons' responses are plain r²SCAN's. The spectrum is of independent electrons on a finer mesh, with the empty bands raised by HSE06's shift. Tauc's line is fitted where α is 30,000 to 200,000 per cm, and no gap is given where it ends well below the cells' lowest transitions. The index is at 633 nm, from ε∞ in a finite field, with that spectrum's dispersion.", "check_against_measurements": {"summary": "Against measurements on dense films and bulk glasses of oxides and oxynitrides, this method's mean error, and its root-mean-square error in a change, were: density 1% low and 5% (45 cases); Young's modulus 18% low and 21% (29 cases); index 1% high and 3% (34 cases); dielectric constant κ 3% low and 37% (76 cases); Tauc gap 13% low and 23% (31 cases, and 1 with no value). Over amorphous materials of all sorts, they were 1% high and 2% for 50 bond lengths, and 1% high and 13% for 53 coordination numbers. No formation energy or thermal conductivity was compared.", "properties": {"density": {"bar": "met", "least_change_taken_as_resolved": "12%"}, "Young's modulus": {"bar": "missed, with an error in a change of 21% (23% among films), against a bar of 11% and 64% for predicting no change", "least_change_taken_as_resolved": "26%"}, "refractive index": {"bar": "missed, with an error in a change of 4.1% among films, against a bar of 3.5% and 19% for predicting no change", "least_change_taken_as_resolved": "7%"}, "dielectric constant κ": {"bar": "missed, with an error in a change of 37% (45% among films), against a bar of 15% and 90% for predicting no change", "least_change_taken_as_resolved": "57%"}, "Tauc gap": {"bar": "missed, with an error in a change of 23%, against a bar of 9% and 39% for predicting no change", "least_change_taken_as_resolved": "26%"}, "mean bond length": {"bar": "missed, with an error in a change of 2.7% among films, against a bar of 2% and 22% for predicting no change", "least_change_taken_as_resolved": "4%"}, "mean coordination number": {"bar": "missed, with an error in a change of 13% (15% among films), against a bar of 10% and 69% for predicting no change", "least_change_taken_as_resolved": "17%"}}}, "density_g_per_cm3": {"mean": 7.351, "standard_error": 0.046, "cells": 6}, "youngs_modulus_gpa": {"mean": 166.352, "standard_error": 2.684, "cells": 6}, "refractive_index": {"mean": 2.22, "standard_error": 0.005, "cells": 4}, "static_dielectric_constant": {"mean": 17.769, "standard_error": 1.008, "cells": 4}, "tauc_gap_ev": {"mean": 3.735, "standard_error": 0.092, "cells": 4}, "mean_coordination": {"mean": 5.15, "standard_error": 0.029, "cells": 6}, "mean_bond_length_angstrom": {"mean": 2.021, "standard_error": 0.003, "cells": 6}, "formation_energy_ev_per_atom": {"mean": -2.578, "standard_error": 0.006, "cells": 6}, "reuss_lower_bound_on_youngs_modulus_gpa": 153.992, "neighbours": {"Al": {"N": {"number": 1.938, "median_distance_angstrom": 1.872}, "O": {"number": 2.398, "median_distance_angstrom": 1.813}}, "Hf": {"N": {"number": 2.925, "median_distance_angstrom": 2.145}, "O": {"number": 2.917, "median_distance_angstrom": 2.127}}, "N": {"Al": {"number": 1.395, "median_distance_angstrom": 1.872}, "Hf": {"number": 2.478, "median_distance_angstrom": 2.145}}, "O": {"Al": {"number": 1.355, "median_distance_angstrom": 1.813}, "Hf": {"number": 1.94, "median_distance_angstrom": 2.127}}}, "spectrum": {"note": "Near and below the gap it includes the defect states that so fast a quench leaves.", "photon_energy_ev": [2.7, 3.2, 3.7, 4.2, 4.7, 5.2, 5.7, 6.2, 6.7], "epsilon_2": [0.0, 0.0, 0.108, 0.363, 1.208, 2.41, 3.416, 4.044, 4.548]}, "notes_on_the_results": {"remarks": ["HSE06's highest filled and lowest empty levels at Γ, which may be a defect's, lie 3.94, 3.61, 3.92, 3.72 eV apart in the cells. It puts the six levels on each side of the gap 0.84 eV further apart, on average, than r²SCAN does.", "Tauc's line is fitted to the cells' mean r²SCAN spectrum of independent electrons, raised by that much, where α is 30,000 to 200,000 cm⁻¹. α first reaches 10,000 cm⁻¹ at 3.95 eV and 100,000 cm⁻¹ at 4.70 eV.", "The cells' own indices are 2.219, 2.213, 2.233, 2.214, and those cells' mean density is 7.386 g/cm³."]}, "run_times": ["melt and quench on the learned potential PET-MAD-S 1.6 (with VASP's single points, to correct its pressure), 6 runs (98 to 103 atoms): 5,519 to 7,596 s each on 4 vCPUs (AMD EPYC).", "r²SCAN+rVV10 relaxation in VASP, 6 runs (98 to 103 atoms): 243 to 568 s each on 16 vCPUs (AMD EPYC, Intel Xeon).", "r²SCAN response to a field in VASP, 4 runs (98 to 103 atoms): 1,656 to 1,847 s each on 16 vCPUs (AMD EPYC).", "r²SCAN+rVV10 force constants in VASP, 4 runs (98 to 103 atoms): 664 to 1,058 s each on 16 vCPUs (AMD EPYC).", "r²SCAN+rVV10 elastic constants in VASP, 6 runs (98 to 103 atoms): 744 to 1,427 s each on 16 vCPUs (AMD EPYC, Intel Xeon).", "HSE06 levels in VASP, 4 runs (98 to 103 atoms): 150 to 257 s each on 16 vCPUs (AMD EPYC, Intel Xeon).", "r²SCAN optical spectrum in VASP, 4 runs (98 to 103 atoms): 389 to 774 s each on 16 vCPUs (AMD EPYC, Intel Xeon)."]}